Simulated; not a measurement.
{"formula": "Mg3In4Al", "space_group": "I4/mmm", "property": "Bader charges", "method": {"name": "r²SCAN, with Bader's analysis of the density", "program": "our DFT code", "known_error": "In our tests on over 100 crystals, our DFT code's and VASP's mean charges of an element differed by 0.01 e in the median, and by about 0.3 e at most, in perchlorates, where our DFT code's match a calculation with all the electrons."}, "notes": ["Sites are numbered by element in the order of the structure's list, and are given only where an element's atoms differ by 0.05 e or more.", "A Bader charge is not an oxidation state: in a salt it's usually smaller, and in an alloy it also counts how the atoms share the space.", "Our own script averages the atoms' charges, and gives any maximum of the density on a bond between two like atoms of a non-metal or metalloid to those atoms.", "Electrons between the atoms, as in an electride, count as an atom's unless the density has a maximum there."], "structure": {"cell": {"a": 4.54, "c": 17.292}, "sites": [["Mg", "2a", 0, 0, 0], ["Mg", "4e", 0, 0, 0.2486], ["In", "8g", 0, 0.5, 0.1232], ["Al", "2b", 0, 0, 0.5]], "relaxed_in": "r²SCAN", "starting_structure": "a calculated one from the Alexandria database"}, "values": {"mean_charges_e": {"Mg": 1.44, "In": -1.05, "Al": -0.12}, "charges_of_unlike_sites_e": {"Mg1": 1.51, "Mg2": 1.41}, "mean_basin_volumes_Å3": {"Mg": 8.0, "In": 33.0, "Al": 22.5}}, "ground_state": {"method": "r²SCAN", "program": "our DFT code", "energy_above_hull_meV_per_atom": 59, "magnetic_order": "none"}, "notes_on_the_results": {"notes": ["The remaining notes are on the crystal's structure and ground state.", "The crystal's relaxation began in space group C2/m with 8 atoms in the primitive cell, and ended within 0.03 Å of the higher symmetry of space group I4/mmm."]}, "run_times": {"this_property": ["Our DFT code, r²SCAN single point with Bader charges (8 atoms, 512 k-points): 20 s on 4 vCPUs (AMD EPYC)."]}}